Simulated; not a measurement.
{"formula": "AgNiF3", "space_group": "R-3c", "property": "altermagnetism and spin splitting", "method": {"name": "r²SCAN+U (U = 2.4 eV on Ni)", "program": "dft", "known_error": "Its classing of a given order agreed with a second analysis for all 137 antiferromagnets in our tests, and r²SCAN overstated the largest splitting by 40% in the one metal that we set against photoemission (Yang et al., arXiv:2405.12575)."}, "notes": ["In the calculated order, spins are opposed in all of the Ni–Ni pairs at 3.93 Å and in none at 5.53 Å. The real crystal's pattern can be another.", "The remaining notes are on the crystal's structure and ground state.", "In our tests on five chlorides and bromides, the gap in r²SCAN with a U was up to 1.5 eV too narrow. We have tested no fluoride, whose gap may be several eV too narrow.", "r²SCAN+U can choose the wrong magnetic order, or give one to a crystal that really has none."], "structure": {"cell": {"a": 5.597, "c": 13.457}, "sites": [["Ag", "6a", 0, 0, 0.25], ["Ni", "6b", 0, 0, 0], ["F", "18e", 0.4283, 0, 0.25]], "relaxed_in": "r²SCAN+U (U = 2.4 eV on Ni)", "starting_structure": "a calculated one from the Alexandria database"}, "values": {"is_altermagnet": true, "largest_spin_moment_within_a_sphere_μB": 1.74, "wave_type": "g", "mean_splitting_in_the_top_1_eV_of_filled_states_eV": 0.005, "mean_splitting_in_the_bottom_1_eV_of_empty_states_eV": 0.006, "largest_splitting_in_those_filled_states_eV": 0.04, "is_clearly_below_other_sorts_of_order": true, "best_other_order_less_best_altermagnet_meV_per_magnetic_atom": 17}, "ground_state": {"method": "r²SCAN+U", "program": "dft", "energy_above_hull_meV_per_atom": 0, "magnetic_order": "antiferromagnetic"}, "notes_on_the_results": {"notes": ["It is an altermagnet, of g-wave type. No translation or inversion takes one spin's atoms to the other's, but a twofold rotation does. So the two spins' bands are split, with a sign that changes across four surfaces through Γ. Of the orders that were searched, the best that isn't an altermagnet lies 17 meV per Ni higher. That compares the best order of each sort on the structure and k-points of the search's rougher runs, and so leaves out what each gains by relaxing. An order that alternates from cell to cell is no altermagnet. For each of the 3 distinct ways to double the cell, the one that is most like this order was also run, with no atom moved from this order's own relaxed structure. The lowest of those, which alternates across the (012) planes, lies 17 meV per Ni higher. The energy that is given for the best other order counts the lowest of the doubled cells too.", "The splittings leave out spin–orbit coupling, and are between each band and the same band of the other spin at its k-point. A mean splitting is over a mesh of 1,009 k-points that is skewed to keep off the planes where symmetry allows no splitting. The largest splitting found in the top 1 eV of the filled states is 0.040 eV, between −0.22 and −0.18 eV from the valence top, at a point near k = (0.21, 0.18, 1.17). Bands are paired in order of energy, which understates a splitting where they cross. Here k is in the reciprocal axes of the conventional cell."]}, "run_times": {"this_property": ["r²SCAN+U single point with band energies (10 atoms, 7×7×7 k-mesh, bands at 504 k-points, spin-polarised): 26 s on 16 vCPUs (AMD EPYC).", "r²SCAN+U single point, 2 runs (spin-polarised): 15 s (10 atoms, 6×6×6 k-mesh) and 32 s (20 atoms, 108 k-points) on 4 vCPUs (AMD EPYC).", "r²SCAN+U single point, 2 runs (20 atoms, 108 k-points, spin-polarised): 16 to 20 s each on 16 vCPUs (AMD EPYC).", "Together these used 20 vCPU-minutes."]}}